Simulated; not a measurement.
{"what": "Modifying a surface, as before an etch: added HF, on bare α-MoO₃(010)", "coverage": "4 HF molecules in the cell, which is 3.1 per nm², or 4/9 for each (1×1) cell of the unreconstructed face", "series": "The coverage changes, through 1, 2, 4, 7, 9 and 14 in the cell.", "method": "Plane-wave PAW DFT in our DFT code, with a smooth cutoff centred on 570 eV, a Γ-centred 2×2 mesh, a dipole correction, and Gaussian smearing of 0.02 eV, extrapolated to zero. Slabs and gases were relaxed in r²SCAN+rVV10. RPBE, rev-vdW-DF2 and HSE06 are single points on the r²SCAN+rVV10 structures and lattice, and of those only rev-vdW-DF2 has dispersion. The cell keeps the untreated lattice, so a modified layer can be strained. Energies have no zero-point, thermal or spin–orbit terms, and none is a barrier. Each slab's energy had a search for lower electronic states, spin-polarised ones included (a lighter one in HSE06). Each gas is the lowest of a few shapes, in each functional's own lowest spin, which needn't be the measured ground state.", "starting_surface": "Mo₁₈O₅₄, over 129.2 Å². The slab was cut from the bulk crystal, with one double layer of octahedra, of which the lower Mo and two in three of their O are held. The face's indices are those of the setting Pbnm. The slab is one sheet, which is too thin for a step that removes Mo.", "search": "Basin hopping with short anneals, on the learned potentials PET-MAD-XS and PET-MAD-S (1.6), which have no spin, tried 5,854 structures, with the added atoms on the surface, in its bonds and beneath it. The lowest structures at a neighbouring coverage (after a further search) and with other added elements were also tried here, first on a learned potential. The surface's own atoms could move, but none was added or lost. A structure didn't count if a molecule had come off (but for a hydride that hydrogen bonds hold), if two like added atoms had bonded, if one lay among the held atoms, or if it stood over 6 Å above the starting top. DFT calculated 16 of them and relaxed 14, with PET-MAD-S choosing the optimiser's steps. The lowest in this cell needn't be the real surface's form, nor one that it can reach.", "known_errors": "This surface's values haven't been checked against measurements. On elemental metals, r²SCAN+rVV10 overbound 14 measured adatoms by a mean 12% of their bonds (0.41 eV), and RPBE erred by 5%. Against nine measured enthalpies of reactions among main-group gases, the bare electronic energies were off by a mean 2% (0.16 eV) in r²SCAN+rVV10, 8% in RPBE, 5% in rev-vdW-DF2 and 2% in HSE06. Against four of tungsten's fluorides, which also lack spin–orbit coupling, r²SCAN+rVV10 overbound by a mean 7% (0.9 eV). Removal energies haven't been checked against measurements, and aren't etch rates. They can jump by several eV between coverages, with how well the hole heals. Of about 1,600 whose remaining atoms another calculation also reached, a fifth were over 10% lower with the rest in its lowest known form. RPBE's removal energies can be far below the others'. In one test each on Si, TiN and HfO₂, relaxing the slabs in RPBE at its own volume raised them by 1, 5 and 19% (up to 0.65 eV), which closed under a fifth of that difference. A second search, twice as hard and from another seed, ended over 0.05 eV a cell above or below the first in 3 of 78 plain overlayers, and in 33 of 76 rebuilt layers. Those 33 differed by a median 3% of the mean reaction energy (0.04 eV), and four by over 10%. On the same structures and one k-point, VASP differed from our DFT code by a mean 0.7% in both 173 reaction energies (0.01 eV) and 100 removal energies (0.03 eV).", "lowest_structure_in_r²SCAN+rVV10": "The added atoms lie on the surface, and break none of its back bonds. Still whole: 4 of the 4 HF.", "reaction_energies_eV (negative is downhill)": [{"reaction": "HF(g) → HF(surface, split or whole)", "mean_from_the_starting_surface": {"r²SCAN+rVV10": -0.44, "RPBE": -0.13, "rev-vdW-DF2": -0.37, "HSE06": -0.28}, "methods_on_its_sign": "they agree", "mean_from_2_to_4_in_the_cell": {"r²SCAN+rVV10": -0.51, "RPBE": -0.26, "rev-vdW-DF2": -0.46, "HSE06": -0.38}}], "taking_off_an_atom": {"about": "The energy to take one atom of the surface into the gas, alone or with ligands from within 5 Å. PET-MAD-S ranked up to 12 unlike atoms that have enough within that reach, mostly with only their own and the nearest others, and DFT relaxed what the easiest of those left behind. That had no further search, so each value is an upper bound on its reaction's energy in this cell. A lone atom was taken from a modified site. Bonds and moves are net changes, since a like atom can drop into the hole. Only these products were tried.", "from_this_surface": [{"leaves_as": "H₂O(g)", "its_unpaired_electrons_in_r²SCAN+rVV10": 0, "energy_eV": {"r²SCAN+rVV10": 1.02, "RPBE": 0.69, "rev-vdW-DF2": 1.09, "HSE06": 1.06}, "methods_on_the_sign": "they agree", "bonds_cut": {"Mo–O": 2, "F–H": 2}, "net_bonds_gained_by_the_rest": {"Mo–F": 4}, "its_ligands": "It had none of its 2 ligands, and took 2 from other atoms.", "atoms_tried": 10, "largest_move_of_the_rest_Å": 3.23}]}, "the_modified_layer": {"about": "All in r²SCAN+rVV10, as means over each group. For the surface's own atoms, two numbers are the values before and after the modification. Bonds are judged by distance. A back bond joins two of the starting surface's atoms, other than H and terminal groups, and counts as broken once it's 25% longer or another atom has gone into it. ICOHP (more negative for a stronger covalent bond, and not a bond energy) and the bond order ICOBI come from our DFT code's own, still provisional projection, and compare only between bonds of the same elements. Bader's charges are left out where their basins are in doubt. Löwdin's depend on the projection, and show only trends.", "added_atoms": [{"atoms": "4 F, bonded to 1 H", "height_over_those_Å": -0.04, "Bader_charge_e": -0.76, "Löwdin_charge_e": -0.45, "F–H": {"length_Å": 0.958, "ICOHP_eV": -8.94, "ICOBI": 0.61}}, {"atoms": "4 H, bonded to 1 F", "height_over_those_Å": 0.04, "Bader_charge_e": 0.76, "Löwdin_charge_e": 0.49, "H–F": {"length_Å": 0.958, "ICOHP_eV": -8.94, "ICOBI": 0.61}}], "lowest_and_highest_added_atom_over_the_starting_top_Å": [0.2, 2.38], "mean_distance_to_the_nearest_like_added_atom_Å": {"H": 2.0, "F": 2.47}, "broken_back_bonds_in_the_cell": 0, "held_by_hydrogen_bonds_alone": {"HF": 4}}, "levels_eV": {"about": "The edges are the highest filled and lowest empty levels on the mesh, from the vacuum over the top face. The whole slab's are often states of its untreated back, so the upper half's take only levels with a third or more of their weight above about the starting slab's middle, and can jump by 1 eV or more as a level crosses that share. They are a thin slab's, which may be surface states, and aren't the bulk's ionisation energy or electron affinity.", "edges": {"r²SCAN+rVV10": {"before": {"whole_slab": [-8.9, -6.58], "upper_half": [-8.9, -6.58]}, "after": {"whole_slab": [-8.94, -6.61], "upper_half": [-8.94, -6.61]}}, "HSE06": {"before": {"whole_slab": [-9.62, -6.35], "upper_half": [-9.62, -6.35]}, "after": {"whole_slab": [-9.66, -6.39], "upper_half": [-9.66, -6.39]}}}, "rise_of_the_vacuum_level_over_the_held_atoms'_potential": {"r²SCAN+rVV10": 0.04, "RPBE": 0.04, "rev-vdW-DF2": 0.04, "HSE06": 0.05}}, "other_structures": {"others_that_r²SCAN+rVV10_relaxed_to_within_0.01_to_0.2_eV_a_cell": 7, "some_with_other_sites_or_bonds (which needn't be the next lowest)": [{"r²SCAN+rVV10_energy_above_this_one_eV_a_cell": 0.06, "added_atoms": "3 F bonded to 1 Mo; 3 H bonded to 1 O; 1 F bonded to 1 H; 1 H bonded to 1 F. Broken bonds of the surface's own: 3."}]}, "structure": {"about": "Relaxed in r²SCAN+rVV10, in Cartesian Å, and without its 36 deepest atoms.", "cell": [[11.036, 0.0, 0.0], [0.0, 11.71, 0.0], [0.0, 0.0, 26.0]], "added": ["F 8.76 4.63 10.60", "F 10.25 8.62 10.57", "H 10.34 7.70 10.34", "H 9.80 5.64 10.24", "F 10.45 6.25 9.88", "H 8.48 4.29 9.75", "H 10.16 9.44 9.29", "F 10.10 9.86 8.43"], "others": ["O 8.18 0.23 8.24", "O 1.01 0.19 8.24", "O 4.61 4.04 8.23", "O 0.89 4.01 8.22", "O 1.05 7.92 8.22", "O 4.59 0.13 8.22", "O 8.16 7.87 8.21", "O 8.26 3.97 8.21", "O 4.60 7.92 8.20", "Mo 8.27 0.30 6.58", "Mo 0.92 0.29 6.58", "Mo 0.93 8.11 6.57", "Mo 8.26 8.12 6.57", "Mo 0.91 4.19 6.57", "Mo 4.59 4.19 6.57", "Mo 4.59 0.30 6.56", "Mo 4.60 8.10 6.55", "Mo 8.27 4.17 6.53", "O 8.23 9.85 6.37", "O 0.91 5.92 6.35", "O 8.27 5.90 6.35", "O 4.60 2.04 6.34", "O 0.95 9.84 6.34", "O 4.59 9.83 6.33", "O 4.60 5.92 6.33", "O 0.90 2.03 6.31", "O 8.28 2.02 6.29", "O 10.11 11.69 6.08", "O 10.11 7.81 6.07", "O 2.75 3.90 6.04", "O 10.10 3.89 6.02", "O 6.44 3.89 6.02", "O 6.43 0.00 6.02", "O 2.76 0.01 6.02", "O 6.43 7.79 6.00", "O 2.76 7.79 6.00"]}, "beyond_DFT": {"method": "The RPA is exact exchange and the random-phase approximation's correlation on PBEsol's orbitals, in our DFT code, as single points without spin on the r²SCAN+rVV10 structures, and rSE adds renormalised single excitations. The slabs have one shifted k-point, or 2×2 where that needed a large correction, and 10 Å or more of vacuum, and the response a cutoff of 200 eV, with our DFT code's own corrections for the mesh and that cutoff. A 2×2 mesh moved three such energies by at most 2%, and six with large corrections by 1 to 22% (about 0.02 eV at most). 400 eV moved three on Si(100) by about 1%. These values haven't been checked against measurements.", "k_mesh": "1×1", "reaction": "HF(g) → HF(surface, split or whole)", "mean_from_the_starting_surface_eV": {"RPA": -0.3, "RPA+rSE": -0.41}, "doubts": ["rSE may overbind on a metal with an empty d shell: against 13 measured adsorptions on TiO₂ it did so by a mean 29% (0.23 eV), where the plain RPA erred by 8%."]}, "run_times": ["r²SCAN+rVV10 relaxation of the starting surface in our DFT code, with other functionals' single points (72 atoms): 564 s on 16 vCPUs (AMD EPYC).", "r²SCAN+rVV10 relaxations of a gas in our DFT code, with other functionals' single points, 2 runs (2 to 3 atoms): 800 to 1,851 s each on 8 vCPUs (AMD EPYC).", "relaxations with the treatment undone, on the learned potential PET-MAD-S (1.6): 26 s on 16 vCPUs (Intel Xeon 6975P-C).", "HSE06 single points in our DFT code, from r²SCAN+rVV10's states (72 atoms): 723 s on 32 vCPUs (AMD EPYC 9755).", "basin hopping on the learned potentials PET-MAD-XS and PET-MAD-S (1.6), 3 runs (80 atoms): 1,413 to 1,600 s each on 16 vCPUs (AMD EPYC).", "r²SCAN+rVV10 relaxations of a coverage's candidates in our DFT code, with other functionals' single points (80 atoms): 2,947 s on 16 vCPUs (AMD EPYC).", "relaxations with a learned potential, and not DFT, 3 runs (80 atoms): 1 to 4 s each on one shared H100.", "r²SCAN+rVV10 relaxations of the surfaces that products leave behind, in our DFT code, with other functionals' single points (77 atoms): 3,036 s on 16 vCPUs (Intel Xeon).", "HSE06 single points in our DFT code, from r²SCAN+rVV10's states (80 atoms): 55 s on one H100.", "the RPA on PBEsol's orbitals, in our DFT code, 2 runs (72 to 80 atoms): 56 to 57 s each on one H100.", "the RPA on PBEsol's orbitals, in our DFT code (2 atoms): 10 s on one H200."]}